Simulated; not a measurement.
{"formula": "Ba3Ir2H12", "space_group": "P-3m1", "property": "spin–orbit splittings at the band edges", "method": {"name": "r²SCAN with spin–orbit coupling", "program": "dft", "known_error": "In our tests on 11 semiconductors with no atom heavier than tellurium, r²SCAN's split-off energies were typically 5% under the measured ones (in Carrier and Wei, arXiv:cond-mat/0403409), while its gaps are usually too narrow, and its spin splittings have had only one test against measurement (Sakano et al., arXiv:1205.3005)."}, "notes": ["The bands, and so the gap, were made self-consistent with spin–orbit coupling, with no atom moved.", "The crystal has an inversion, which with time reversal keeps every level twofold, so no band's spins are split.", "The remaining notes are on the crystal's structure and ground state.", "The gap in r²SCAN is typically 20 to 30% too narrow, by our tests.", "With spin–orbit coupling a gap in r²SCAN is usually too narrow, so it needn't be nearer the real one than the gap without."], "structure": {"cell": {"a": 5.48, "c": 8.887}, "sites": [["Ba", "1a", 0, 0, 0], ["Ba", "2d", "1/3", "2/3", 0.3592], ["Ir", "2d", "1/3", "2/3", 0.7596], ["H", "6i", 0.1867, 0.8133, 0.6528], ["H", "6i", 0.4733, 0.5267, 0.8716]], "relaxed_in": "r²SCAN", "starting_structure": "a calculated one from the Materials Project"}, "values": {"r²SCAN_gap_without_the_coupling_eV": 3.51, "r²SCAN_gap_with_the_coupling_eV": 3.18, "valence_top_at": "A", "conduction_bottom_at": "K", "valence_spin_splitting_meV": 0, "valence_spin_splitting_coefficient_α_eV_Å": 0, "conduction_spin_splitting_meV": 0, "conduction_spin_splitting_coefficient_α_eV_Å": 0}, "ground_state": {"method": "r²SCAN", "program": "dft", "energy_above_hull_meV_per_atom": 0, "magnetic_order": "none"}, "notes_on_the_results": {"notes": ["Without the coupling, neither edge is a threefold level that lies clear of the other bands, so no split-off energy is given."]}, "run_times": {"this_property": ["r²SCAN+SOC single point with band energies (17 atoms, 75 k-points, with a search for the band edges over many further k-points): 8 s on 16 vCPUs (AMD EPYC)."]}}